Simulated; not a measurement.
{"formula": "C12H13CuN3O6", "space_group": "P-1", "property": "band gap", "method": {"name": "HSE06, without phonons or spin–orbit coupling", "program": "dft", "known_error": "In our tests on nine magnetic oxides of copper, HSE06's gap was always wider than the measured one, by 1.4 eV on average."}, "notes": ["Coordinates of k are in the reciprocal axes of the conventional cell.", "The remaining notes are on the crystal's structure and ground state.", "r²SCAN+rVV10 can choose the wrong magnetic order, or give one to a crystal that really has none."], "caution": "The crystal's structure or ground state is in some doubt; see the notes after the results.", "values": {"band_gap_eV": 2.37, "gap_type": "indirect", "valence_top_at": "zone-boundary point k = (0.5, 0, −0.5)", "conduction_bottom_at": "zone-boundary point k = (0, 0, 0.5)", "least_direct_gap_eV": 2.41, "least_direct_gap_at": "zone-boundary point k = (0.5, 0, −0.5)", "sizes_of_the_largest_moments_within_atomic_spheres_μB": {"Cu": 0.74}}, "structure": {"cell": {"a": 7.542, "b": 8.667, "c": 10.983, "alpha": 101.85, "beta": 103.92, "gamma": 102.77}, "sites": [["N", "2i", 0.0714, 0.1172, 0.2917], ["N", "2i", 0.2712, 0.5541, 0.037], ["N", "2i", 0.3017, 0.7496, 0.2559], ["H", "2i", 0.0752, 0.4063, 0.3157], ["H", "2i", 0.1137, 0.6139, 0.5238], ["H", "2i", 0.1166, 0.9105, 0.9513], ["H", "2i", 0.1608, 0.9946, 0.1007], ["H", "2i", 0.1382, 0.3489, 0.0895], ["H", "2i", 0.1428, 0.2339, 0.8817], ["H", "2i", 0.1761, 0.1553, 0.6592], ["H", "2i", 0.2644, 0.9086, 0.5498], ["H", "2i", 0.3379, 0.3657, 0.5711], ["H", "2i", 0.3197, 0.9754, 0.7867], ["H", "2i", 0.3844, 0.9869, 0.3705], ["H", "2i", 0.4704, 0.9046, 0.8617], ["H", "2i", 0.4715, 0.6581, 0.7019], ["Cu", "2i", 0.3801, 0.7898, 0.102], ["C", "2i", 0.1461, 0.5353, 0.3333], ["C", "2i", 0.1659, 0.6508, 0.4476], ["C", "2i", 0.2021, 0.4811, 0.1139], ["C", "2i", 0.2151, 0.5884, 0.2379], ["C", "2i", 0.2144, 0.3253, 0.8419], ["C", "2i", 0.2347, 0.2816, 0.7187], ["C", "2i", 0.2521, 0.8155, 0.4636], ["C", "2i", 0.2842, 0.4907, 0.9146], ["C", "2i", 0.3185, 0.8601, 0.3647], ["C", "2i", 0.3248, 0.4025, 0.6684], ["C", "2i", 0.3804, 0.6138, 0.8659], ["C", "2i", 0.3976, 0.5659, 0.7399], ["O", "2i", 0.083, 0.1244, 0.4066], ["O", "2i", 0.092, 0.9233, 0.7931], ["O", "2i", 0.1357, 0.8892, 0.0372], ["O", "2i", 0.2162, 0.1498, 0.2541], ["O", "2i", 0.4566, 0.9848, 0.8084], ["O", "2i", 0.4526, 0.7666, 0.9402]], "relaxed_in": "r²SCAN+rVV10", "starting_structure": "a measured one from the Crystallography Open Database"}, "ground_state": {"method": "r²SCAN+rVV10", "program": "dft", "energy_above_hull_meV_per_atom": 322, "band_gap_eV": 1.58, "magnetic_order": "antiferromagnetic"}, "notes_on_the_results": {"notes": ["The remaining notes are on the crystal's structure and ground state.", "The crystal's relaxation moved far from the starting structure.", "Its volume ends 7% smaller than in the measured structure from which it began. The calculation leaves out thermal and zero-point expansion."]}, "run_times": {"this_property": ["HSE06 single point with band energies (70 atoms, 12 k-points, bands at 6 k-points, spin-polarised): 2.6 min on 32 vCPUs (Intel Xeon)."]}}